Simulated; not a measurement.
{"formula": "Tl2IrBr2Cl4", "space_group": "C2/m", "property": "orbital make-up of the electronic states", "method": {"name": "r²SCAN+rVV10, with Löwdin's projections of the states", "program": "our DFT code", "known_error": "In our tests on 61 crystals, our DFT code and VASP agreed within 0.05 eV on a centre and 1 point on a share nine times in ten, but another choice of orbitals often changes a share by 10 to 60% of itself, and typically moves a centre by 0.1 eV, or by 0.3 for an early metal's d and 0.7 for a metal's p."}, "notes": ["Our DFT code projects the states on free atoms' orbitals, made orthogonal by Löwdin's method, and our own script averages over energy, so counts and shares are approximate.", "A shell's centre is the mean energy of the middle 80% of its filled states, over all its element's atoms, and its marks are the means around their 10% and 90% points. Its count includes its share of the bonds, so a formally empty shell has one too.", "Energies are from the Fermi level, and states are counted down to −12 eV, or −17 for Tl 6s, Tl 6p, Br 4p and Cl 3p. A shell may have gaps between its marks, so its centre is a mean and needn't be a level. Weight in a distant band can pull a mark far out, and the centre too.", "Densities of states are of both spins, and are converged to about 5%, except beside narrow peaks and in dips. Those at the Fermi level are averaged over about 0.1 eV, so beside a steep edge they take in its tail.", "The rest of the states lies in shells that aren't named, such as most elements' outer s, or in no orbital, as between the atoms. Most metals' empty p shells aren't projected on, so their neighbours' counts and shares take in part of that weight.", "These states are calculated without spin–orbit coupling, which would split Br 4p, Ir 5d and Tl 6p.", "The remaining notes are on the crystal's structure and ground state.", "Without a U, r²SCAN+rVV10 can turn an insulating oxide or halide with moments into a metal.", "r²SCAN+rVV10 can give a metal moments that are too large, or that the real one lacks, and can choose the wrong order."], "caution": "The crystal's structure or ground state is in some doubt; see the notes after the results.", "structure": {"cell": {"a": 12.088, "b": 6.88, "c": 6.902, "beta": 125.02}, "sites": [["Tl", "4i", 0.2486, 0, 0.7612], ["Ir", "2a", 0, 0, 0], ["Br", "4i", 0.2481, 0, 0.2712], ["Cl", "8j", 0.0105, 0.2384, 0.7728]], "relaxed_in": "r²SCAN+rVV10", "starting_structure": "a calculated one from the Alexandria database"}, "values": {"filled_shells": {"Tl 6s": {"electrons_per_atom": 2.0, "centre_eV": -3.57, "lower_mark_eV": -5.3, "upper_mark_eV": -1.0}, "Tl 6p": {"electrons_per_atom": 0.8, "centre_eV": null, "lower_mark_eV": null, "upper_mark_eV": -0.9}, "Ir 5d": {"electrons_per_atom": 7.2, "centre_eV": -3.0, "lower_mark_eV": -5.2, "upper_mark_eV": -0.2}, "Br 4p": {"electrons_per_atom": 5.2, "centre_eV": -2.37, "lower_mark_eV": -4.9, "upper_mark_eV": -0.8}, "Cl 3p": {"electrons_per_atom": 5.3, "centre_eV": -2.8, "lower_mark_eV": -5.2, "upper_mark_eV": -1.0}}, "states_at_the_fermi_level_per_eV_per_atom": 0.6, "mean_states_per_eV_per_atom_in_ranges_from_the_fermi_level": {"−1.5 to 0 eV": 0.91, "−0.3 to 0 eV": 0.76, "0 to 0.3 eV": 0.37, "0 to 1.5 eV": 0.075}, "shares_at_the_fermi_level_percent": {"Ir 5d": 50, "Cl 3p": 27, "Br 4p": 16, "Tl 6s": 5, "Tl 6p": 2, "the rest": 1}, "states_at_the_fermi_level_per_eV_per_atom_of_its_element": {"Tl 6s": 0.12, "Tl 6p": 0.055, "Ir 5d": 2.7, "Br 4p": 0.43, "Cl 3p": 0.36}}, "ground_state": {"method": "r²SCAN+rVV10", "program": "our DFT code", "energy_above_hull_meV_per_atom": 4, "magnetic_order": "ferromagnetic"}, "repeats": [{"of": "the analysis of the shells", "report": ["Where the record gives no value, any figure that this repeat has for it isn't a value either.", "Our own script projected VASP's r²SCAN+rVV10 states of our DFT code's structure on free atoms' orbitals, made orthogonal by Löwdin's method, so counts and shares are approximate.", "Filled states per atom, of the shells that this analysis covers, with their centre, and in brackets their mean energies around the 10% and the 90% mark: Tl 6s, 2.0 electrons at −3.57 eV (−5.34 to −1.00); Tl 6p, 0.8 electrons at −5.38 eV (−15.30 to −0.86); Ir 5d, 7.2 electrons at −2.99 eV (−5.21 to −0.23); Br 4p, 5.2 electrons at −2.37 eV (−4.91 to −0.79); Cl 3p, 5.3 electrons at −2.80 eV (−5.20 to −1.01).", "Energies are from the Fermi level, and states are counted down to −12 eV, or −17 for Tl 6s, Tl 6p, Br 4p and Cl 3p. A shell may have gaps between its marks, and a little weight in a distant band can pull either one far out."]}, {"of": "the analysis of the Fermi level", "report": ["Where the record gives no value, any figure that this repeat has for it isn't a value either.", "Our own script projected VASP's r²SCAN+rVV10 states of our DFT code's structure on free atoms' orbitals, made orthogonal by Löwdin's method, so counts and shares are approximate.", "States at the Fermi level, per eV and per atom of each element: Tl 6s 0.122, Tl 6p 0.056, Ir 5d 2.726, Br 4p 0.434 and Cl 3p 0.363. So the states there are 4% Tl 6s, 2% Tl 6p, 50% Ir 5d, 16% Br 4p, 27% Cl 3p and 1% in other orbitals.", "All the states, of both spins, per eV and atom: 0.605 at the Fermi level. Below it they average 0.760 over 0.3 eV and 0.906 over 1.5 eV, and above it 0.370 and 0.074.", "Within 1.5 eV of the Fermi level, and averaged over about 0.1 eV, that density is highest (1.69) at −1.45 eV, and stays above half of that from −1.93 to −0.98 eV, which reaches beyond those 1.5 eV. It is lowest (0.000) at the upper end of that range."]}], "notes_on_the_results": {"notes": ["Part of Tl 6p lies far down, among the s bands, which pull its lower mark down to −15.3 eV, and can pull its centre too, which comes out at −5.49 eV, so neither is given as a value.", "Within 1.5 eV of the Fermi level the density of states, per eV and atom and averaged over about 0.1 eV, is highest (1.69) at −1.40 eV. It stays above half of that from −1.93 to −0.98 eV, which reaches beyond those 1.5 eV. Within 1.5 eV of the Fermi level it is lowest (0.000) at +1.00 eV.", "The remaining notes are on the crystal's structure and ground state.", "The moments vanish in a run with spin–orbit coupling, so the magnetic order that is given may exist only without it."]}, "run_times": {"this_property": ["Our DFT code, r²SCAN+rVV10 single point with density of states (9 atoms, 294 k-points, 2,028-point k-mesh for the density of states, spin-polarised): 2.5 min on 16 vCPUs (Intel Xeon)."]}}